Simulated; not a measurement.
{"formula": "Li4Ba3P4", "space_group": "Immm", "property": "orbital make-up of the electronic states", "method": {"name": "r²SCAN, with Löwdin's projections of the states", "program": "our DFT code", "known_error": "In our tests on 61 crystals, our DFT code and VASP agreed within 0.05 eV on a centre and 1 point on a share nine times in ten, but another choice of orbitals often changes a share by 10 to 60% of itself, and typically moves a centre by 0.1 eV, or by 0.3 for an early metal's d and 0.7 for a metal's p."}, "notes": ["Our DFT code projects the states on free atoms' orbitals, made orthogonal by Löwdin's method, and our own script averages over energy, so counts and shares are approximate.", "A shell's centre is the mean energy of the middle 80% of its filled states, over all its element's atoms, and its marks are the means around their 10% and 90% points. Its count includes its share of the bonds, so a formally empty shell has one too.", "Energies are from the valence-band top, and states are counted down to −17 eV. A shell may have gaps between its marks, so its centre is a mean and needn't be a level. Weight in a distant band can pull a mark far out, and the centre too.", "The shares of the highest filled and the lowest empty state are means over any states that are degenerate with them. Those within 0.3 eV can differ, since a flatter band nearby can outweigh that state.", "The rest of the states lies in shells that aren't named, such as most elements' outer s, or in no orbital, as between the atoms. Most metals' empty p shells aren't projected on, so their neighbours' counts and shares take in part of that weight.", "The empty d shell of Ba is projected on for the shares, and not for the counts.", "The d shell of Ba is wide enough to take in part of the neighbours' states, so its weight in the filled states can be too high.", "These states are calculated without spin–orbit coupling, which would split Ba 5p."], "structure": {"cell": {"a": 4.597, "b": 6.99, "c": 15.492}, "sites": [["Li", "8l", 0, 0.3048, 0.3198], ["Ba", "2a", 0, 0, 0], ["Ba", "4j", 0.5, 0, 0.3693], ["P", "4h", 0, 0.161, 0.5], ["P", "4i", 0, 0, 0.2123]], "relaxed_in": "r²SCAN", "starting_structure": "a calculated one from the Alexandria database"}, "values": {"filled_shells": {"Ba 5p": {"electrons_per_atom": 6.0, "centre_eV": -13.18, "lower_mark_eV": -13.6, "upper_mark_eV": -12.3}, "P 3p": {"electrons_per_atom": 4.7, "centre_eV": -1.73, "lower_mark_eV": -3.8, "upper_mark_eV": -0.7}}, "shares_within_0.3_eV_of_the_valence_band_top_percent": {"P 3p": 83, "Ba 5d": 12, "the rest": 5}, "shares_within_0.3_eV_of_the_conduction_band_bottom_percent": {"Ba 5d": 62, "P 3p": 21, "the rest": 17}, "shares_of_the_highest_filled_state_percent": {"P 3p": 84, "Ba 5d": 12, "the rest": 4}, "shares_of_the_lowest_empty_state_percent": {"Ba 5d": 65, "P 3p": 20, "the rest": 16}}, "ground_state": {"method": "r²SCAN", "program": "our DFT code", "energy_above_hull_meV_per_atom": 0, "magnetic_order": "none"}, "notes_on_the_results": {"notes": ["The highest energy at which Ba 5p holds most of the states is −12.83 eV, and the next band begins 1.65 eV above that.", "The remaining notes are on the crystal's structure and ground state.", "At its size, the gap in r²SCAN is typically 20 to 40% too narrow, by our tests, and can be under half the real one."]}, "run_times": {"this_property": ["Our DFT code, r²SCAN single point with density of states, 2 runs (11 atoms, 7×7×7 k-mesh, 13×13×13 k-mesh for the density of states): 39 to 54 s each on 16 vCPUs (Intel Xeon).", "Of these, the runs added for the analysis of the shells (methods run: r²SCAN) used 10 vCPU-minutes.", "Of these, the runs added for the analysis of the band edges (methods run: r²SCAN) used 14 vCPU-minutes.", "A calculation may also rest on runs that weren't added for it."]}}